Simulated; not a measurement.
{"property": "hyperfine couplings of a paramagnetic defect, as ESR and ENDOR would see them", "host": "α-quartz SiO₂", "formula": "SiO2", "defect": "As on a site of Si next to an interstitial F", "symbol": "As_Si–F_i", "charge": -1, "spin_S": "1/2", "method": "Every coupling is calculated by DFT, and not measured, in the plane-wave PAW program VASP 6.6.1 (a patched build), with the tensors as in Szász, Hornos, Marsman and Gali (Phys. Rev. B 88, 075202). Each is under its method's name: the screened hybrid HSE06; DD-PBE0, an unscreened hybrid with a share of 1/ε∞ = 0.417 of exact exchange (with ε∞ from r²SCAN in our DFT code); the meta-GGA r²SCAN; or the GGA PBEsol. With less exact exchange a trapped carrier tends to spread further. The cell has 144 sites, on r²SCAN's lattice from our DFT code, with the Γ point alone, a cutoff of 400 eV and the PAW files As_GW, F, O and Si_GW. The starting structure and the spin came from an earlier search over sites, shapes and spins, in r²SCAN and HSE06 in our DFT code. HSE06 relaxed it at that spin, aiming at forces under 0.05 eV/Å. Each method was then made self-consistent at that one structure and spin, from HSE06's orbitals. The contact term includes VASP's perturbative term for the core's polarisation at F and O, which VASP finds with a GGA's potential in every method. It leaves out the frozen core's polarisation at As and Si. The calculation is scalar-relativistic, with no spin–orbit coupling, and so has no g shift and no orbital term. It has no vibrations either. Nuclear spins, moments and abundances are from EasySpin's table, after Stone (IAEA INDC(NDS)-0658 and 0650).", "lab_check": "For nuclei other than transition-metal guests' own, the method passed its check against 73 measured couplings of 45 centres: HSE06's median error in a coupling's size was 7%, with 65 within 30%. DD-PBE0's was 7%, r²SCAN's 10% and PBEsol's 19%. HSE06's median error in 16 measured quadrupole couplings' sizes was 8%, and 58 of 71 centres had the point group of their source's model. Signs weren't checked, and many of the measured values were read from abstracts or from others' tables. Another 8 measured centres have no finished calculation.", "known_error": "In tests in HSE06 on a few centres, the largest coupling of the atom with the most spin changed by up to 7% in a cell twice as large (5 centres, in SiC, AlN, Si₃N₄ and HfO₂), by up to 3% with a higher cutoff and finer grids (9 centres), and by under 1% when relaxed further (10). In the first two of those tests, weaker couplings changed by up to 11% and 6%. All of those were at the Γ point. For five more centres in smaller cells of InGaZnO₄, In₂O₃ and ZnO, three of them at a mean-value point, the higher cutoff and finer grids changed none by over 4%. In narrower gaps the spin reaches further, and the errors are larger: for Se⁺ in Si, in PBEsol, 512 sites on a mesh changed the nearest Si's coupling by about 20%, and a weaker one by over a factor of two. Each PAW file was tested on a few small radicals or free ions, against all-electron X2C in PySCF in the same functional, with the coupling's operator by our own code. Each isotope below has VASP's error in a for the worst test with s-like spin, and for the worst with pure p or d spin, whose a comes from polarisation alone, where there was such a test. Those errors are percentages of the all-electron HSE06 value, and a positive one lies on the side away from zero. With p or d spin, much of r²SCAN's and PBEsol's difference from HSE06 in a is this error in the core's treatment, so b and the atoms' spins compare the functionals more fairly. The field gradients weren't tested in that way. Quadrupole couplings of B, Zn, Ga, Ge and In may be somewhat off. Searching 61 defects again, with three times the random moves, found a lower state at 7 of their 183 stable charges (4%).", "definitions": "Couplings are for H = S·A·I, with the state's whole spin S, and include the sign of the isotope's magnetic moment. The isotropic part a is the contact term. The axial part b is half of the dipolar principal value of largest size, so an axial tensor has a + 2b along its axis and a − b across it. At g = 2, 28.0 MHz splits a line by 1 mT. Vzz is the electric field gradient's principal value of largest size, and η is |Vxx − Vyy|/|Vzz|. In the methods other than HSE06, b and Vzz are from the principal values whose axes lie nearest to HSE06's. An atom's spin is the net spin, in electrons, of all the space that is nearer to it than to any other atom, so a vacancy's is shared among its neighbours. The parts by angular momentum are those within its PAW sphere, which misses much of a diffuse orbital and can take in some of a neighbour's. Places are in Å from the defect's middle. They and the axes are in the Cartesian frame of the primitive cell below. A small v is a vacancy.", "notes": ["In the search this charge was never the lowest, at any Fermi level in the gap, so it would be seen only out of equilibrium, as after light or irradiation.", "A list of an atom's neighbours stops at twelve, so more can lie within its range of lengths."], "structure_in_HSE06": {"in_words": "One As lies 0.35 Å from a 4-fold site of Si, with 4 O at 1.77 to 1.86 Å and 1 F at 1.84 Å. One F lies between the sites, with 1 As at 1.84 Å, 8 O at 2.51 to 3.02 Å and 3 Si at 2.75 to 3.16 Å. Those two atoms are 1.84 Å apart.", "atoms_as_element_x_y_z_spin": ["As 0.81 0.32 0.28 0.43", "F -0.81 -0.32 -0.28 0.08", "O 0.41 1.95 -0.31 0.00", "O 0.02 0.58 1.92 0.13", "O 1.44 -0.18 -1.38 0.16", "O 2.46 0.96 0.88 0.13"]}, "spin_on_all_atoms_by_element": {"HSE06": {"As": 0.43, "F": 0.09, "O": 0.47, "Si": 0.01}, "DD-PBE0": {"As": 0.44, "F": 0.08, "O": 0.46, "Si": 0.01}, "r²SCAN": {"As": 0.42, "F": 0.09, "O": 0.48, "Si": 0.01}, "PBEsol": {"As": 0.39, "F": 0.09, "O": 0.49, "Si": 0.02}}, "isotopes": {"⁷⁵As": {"I": "3/2", "γ/2π_MHz/T": 7.315, "Q_barn": 0.314, "natural_abundance_percent": 100.0, "tests_on_radicals": {"with s-like spin": {"all_electron_a_in_HSE06_MHz": 1127, "VASP's_error_percent": {"HSE06": 2, "r²SCAN": -3, "PBEsol": 3}}, "with pure p spin": {"all_electron_a_in_HSE06_MHz": -25.0, "VASP's_error_percent": {"HSE06": 43, "r²SCAN": 218, "PBEsol": -30}}, "VASP's_error_in_b_in_HSE06_percent": 1}}, "¹⁹F": {"I": "1/2", "γ/2π_MHz/T": 40.078, "natural_abundance_percent": 100.0, "tests_on_radicals": {"with s-like spin": {"all_electron_a_in_HSE06_MHz": 999, "VASP's_error_percent": {"HSE06": -1, "r²SCAN": 7, "PBEsol": 0}}, "with pure p spin": {"all_electron_a_in_HSE06_MHz": 153, "VASP's_error_percent": {"HSE06": 32, "r²SCAN": 205, "PBEsol": 59}}, "VASP's_error_in_b_in_HSE06_percent": 1}}, "¹⁷O": {"I": "5/2", "γ/2π_MHz/T": -5.774, "Q_barn": -0.0256, "natural_abundance_percent": 0.038, "tests_on_radicals": {"with s-like spin": {"all_electron_a_in_HSE06_MHz": -275, "VASP's_error_percent": {"HSE06": 3, "r²SCAN": 15, "PBEsol": 6}}, "with pure p spin": {"all_electron_a_in_HSE06_MHz": -58.8, "VASP's_error_percent": {"HSE06": 5, "r²SCAN": 69, "PBEsol": 19}}, "VASP's_error_in_b_in_HSE06_percent": 2}}, "²⁹Si": {"I": "1/2", "γ/2π_MHz/T": -8.465, "natural_abundance_percent": 4.6832, "tests_on_radicals": {"with s-like spin": {"all_electron_a_in_HSE06_MHz": -416, "VASP's_error_percent": {"HSE06": 1, "r²SCAN": -5, "PBEsol": 2}}, "with pure p spin": {"all_electron_a_in_HSE06_MHz": -145, "VASP's_error_percent": {"HSE06": 3, "r²SCAN": -15, "PBEsol": 8}}, "VASP's_error_in_b_in_HSE06_percent": -1}}}, "about_the_shells": "No symmetry was imposed on the runs. The approximate point group has those of the crystal's operations that keep the nearby atoms within 0.07 Å (0.2 Å in a flexible network, if its bonds match), and the main spins and their couplings within 15%, in HSE06 or on a mesh if one was run. Spins and tensors are averaged over it, since the supercell and its k-point often have less symmetry than the defect. Where they split like nuclei by more than that, the group found is too low. A shell is the nuclei of one element that lie about as far from the defect's middle and whose principal values match within about 5% of the largest, by symmetry or by chance. Its values are their mean, and its place, neighbours and axis are those of one of them. Only the defect's own atoms, those with the most spin and the most strongly coupled are given, and none that lies nearly as close to the defect's image in the next cell. The values are for one frozen structure, whose spin can be gathered on fewer atoms than ESR finds. A real centre that hops or tunnels between like distortions shows their average, and one on another of the host's sites may differ.", "approximate_point_group": "C1", "shells": [{"nucleus": "⁷⁵As", "count": 1, "role": "the defect's own and the one with the most spin in HSE06", "place_Å": "0.81 0.32 0.28", "neighbours": "4 O at 1.77 to 1.86 Å and 1 F at 1.84 Å", "spin_on_each_atom": {"HSE06": 0.429, "DD-PBE0": 0.444, "r²SCAN": 0.419, "PBEsol": 0.394}, "spin_in_its_sphere_in_HSE06": {"s": 0.196, "p": 0.094, "d": 0.019}, "isotropic_a_MHz": {"HSE06": 4839, "DD-PBE0": 4970, "r²SCAN": 4658, "PBEsol": 4575}, "axial_b_MHz": {"HSE06": 97.5, "DD-PBE0": 110, "r²SCAN": 93.7, "PBEsol": 74.5}, "principal_values_in_HSE06_MHz": [5034, 4745, 4738], "axis_of_b_in_HSE06": "-0.23 0.92 -0.32", "quadrupole_coupling_eQVzz/h_MHz": {"HSE06": -74.4, "DD-PBE0": -86.1, "r²SCAN": -72.2, "PBEsol": -54.6}, "η_in_HSE06": 0.7}, {"nucleus": "¹⁹F", "count": 1, "role": "the defect's own", "place_Å": "-0.81 -0.32 -0.28", "from_the_nearest_atom_with_the_most_spin_Å": 1.84, "neighbours": "1 As at 1.84 Å", "spin_on_each_atom": {"HSE06": 0.085, "DD-PBE0": 0.083, "r²SCAN": 0.085, "PBEsol": 0.089}, "spin_in_its_sphere_in_HSE06": {"s": 0.003, "p": 0.071}, "isotropic_a_MHz": {"HSE06": 294, "DD-PBE0": 324, "r²SCAN": 322, "PBEsol": 252}, "core's_part_of_a_in_HSE06_MHz": -107, "axial_b_MHz": {"HSE06": 163, "DD-PBE0": 163, "r²SCAN": 164, "PBEsol": 160}, "principal_values_in_HSE06_MHz": [620, 132, 129], "axis_of_b_in_HSE06": "0.93 -0.03 0.36"}, {"nucleus": "¹⁷O", "count": 1, "place_Å": "0.02 0.58 1.92", "from_the_nearest_atom_with_the_most_spin_Å": 1.84, "neighbours": "1 Si at 1.60 Å and 1 As at 1.84 Å", "spin_on_each_atom": {"HSE06": 0.131, "DD-PBE0": 0.131, "r²SCAN": 0.133, "PBEsol": 0.133}, "spin_in_its_sphere_in_HSE06": {"s": 0.013, "p": 0.104}, "isotropic_a_MHz": {"HSE06": -110, "DD-PBE0": -115, "r²SCAN": -115, "PBEsol": -103}, "core's_part_of_a_in_HSE06_MHz": 16.3, "axial_b_MHz": {"HSE06": -21.8, "DD-PBE0": -21.9, "r²SCAN": -22.3, "PBEsol": -21.1}, "principal_values_in_HSE06_MHz": [-153, -88.1, -87.4], "axis_of_b_in_HSE06": "-0.40 0.52 0.75", "quadrupole_coupling_eQVzz/h_MHz": {"HSE06": -5.77, "DD-PBE0": -5.91, "r²SCAN": -5.6, "PBEsol": -5.4}, "η_in_HSE06": 0.5}, {"nucleus": "¹⁷O", "count": 1, "place_Å": "1.44 -0.18 -1.38", "from_the_nearest_atom_with_the_most_spin_Å": 1.85, "neighbours": "1 Si at 1.59 Å and 1 As at 1.85 Å", "spin_on_each_atom": {"HSE06": 0.157, "DD-PBE0": 0.158, "r²SCAN": 0.158, "PBEsol": 0.156}, "spin_in_its_sphere_in_HSE06": {"s": 0.009, "p": 0.13}, "isotropic_a_MHz": {"HSE06": -75.8, "DD-PBE0": -82.0, "r²SCAN": -81.9, "PBEsol": -68.6}, "core's_part_of_a_in_HSE06_MHz": 21.7, "axial_b_MHz": {"HSE06": -27.2, "DD-PBE0": -27.7, "r²SCAN": -27.5, "PBEsol": -25.8}, "principal_values_in_HSE06_MHz": [-130, -48.6, -48.5], "axis_of_b_in_HSE06": "-0.24 -0.12 0.96", "quadrupole_coupling_eQVzz/h_MHz": {"HSE06": -5.49, "DD-PBE0": -5.65, "r²SCAN": -5.33, "PBEsol": -5.12}, "η_in_HSE06": 0.91}, {"nucleus": "¹⁷O", "count": 1, "place_Å": "2.46 0.96 0.88", "from_the_nearest_atom_with_the_most_spin_Å": 1.86, "neighbours": "1 Si at 1.60 Å and 1 As at 1.86 Å", "spin_on_each_atom": {"HSE06": 0.13, "DD-PBE0": 0.129, "r²SCAN": 0.131, "PBEsol": 0.133}, "spin_in_its_sphere_in_HSE06": {"s": 0.01, "p": 0.104}, "isotropic_a_MHz": {"HSE06": -79.8, "DD-PBE0": -83.2, "r²SCAN": -85.9, "PBEsol": -76.5}, "core's_part_of_a_in_HSE06_MHz": 16.9, "axial_b_MHz": {"HSE06": -21.7, "DD-PBE0": -21.9, "r²SCAN": -22.0, "PBEsol": -21.0}, "principal_values_in_HSE06_MHz": [-123, -58.1, -57.9], "axis_of_b_in_HSE06": "0.71 0.69 0.15", "quadrupole_coupling_eQVzz/h_MHz": {"HSE06": -6.19, "DD-PBE0": -6.33, "r²SCAN": -6.02, "PBEsol": -5.84}, "η_in_HSE06": 0.58}, {"nucleus": "²⁹Si", "count": 1, "place_Å": "-1.55 0.56 2.22", "from_the_nearest_atom_with_the_most_spin_Å": 3.07, "neighbours": "4 O at 1.60 to 1.63 Å", "spin_on_each_atom": {"HSE06": 0.006, "DD-PBE0": 0.005, "r²SCAN": 0.006, "PBEsol": 0.007}, "spin_in_its_sphere_in_HSE06": {"s": 0.001, "p": 0.003, "d": 0.003}, "isotropic_a_MHz": {"HSE06": -7.74, "DD-PBE0": -5.85, "r²SCAN": -7.86, "PBEsol": -10.8}, "axial_b_MHz": {"HSE06": -1.8, "DD-PBE0": -1.76, "r²SCAN": -1.82, "PBEsol": -1.83}, "principal_values_in_HSE06_MHz": [-11.3, -6.08, -5.79], "axis_of_b_in_HSE06": "0.96 0.26 0.13"}, {"nucleus": "²⁹Si", "count": 1, "place_Å": "2.15 -1.57 -1.69", "from_the_nearest_atom_with_the_most_spin_Å": 3.04, "neighbours": "4 O at 1.59 to 1.63 Å", "spin_on_each_atom": {"HSE06": 0.001, "DD-PBE0": 0.0, "r²SCAN": 0.001, "PBEsol": 0.003}, "spin_in_its_sphere_in_HSE06": {"s": -0.001, "p": -0.001, "d": 0.002}, "isotropic_a_MHz": {"HSE06": 8.41, "DD-PBE0": 9.56, "r²SCAN": 8.61, "PBEsol": 6.87}, "axial_b_MHz": {"HSE06": 0.59, "DD-PBE0": 0.55, "r²SCAN": 0.59, "PBEsol": 0.65}, "principal_values_in_HSE06_MHz": [9.59, 8.41, 7.23]}, {"nucleus": "¹⁷O", "count": 1, "place_Å": "-1.67 1.60 3.47", "from_the_nearest_atom_with_the_most_spin_Å": 4.24, "neighbours": "2 Si at 1.61 to 1.63 Å", "spin_on_each_atom": {"HSE06": 0.011, "DD-PBE0": 0.01, "r²SCAN": 0.012, "PBEsol": 0.014}, "spin_in_its_sphere_in_HSE06": {"s": 0.001, "p": 0.009}, "isotropic_a_MHz": {"HSE06": -4.2, "DD-PBE0": -3.99, "r²SCAN": -5.2, "PBEsol": -4.92}, "core's_part_of_a_in_HSE06_MHz": 1.53, "axial_b_MHz": {"HSE06": -2.03, "DD-PBE0": -1.85, "r²SCAN": -2.27, "PBEsol": -2.4}, "principal_values_in_HSE06_MHz": [-8.26, -2.21, -2.13], "axis_of_b_in_HSE06": "0.74 -0.38 -0.56", "quadrupole_coupling_eQVzz/h_MHz": {"HSE06": -4.72, "DD-PBE0": -4.81, "r²SCAN": -4.49, "PBEsol": -4.45}, "η_in_HSE06": 0.41}], "agreement_between_methods": {"about": "Each is against HSE06. The overlap is 1 − Σ|s − s′|/Σ(|s| + |s′|) over all atoms, and is 1 where their spins are the same. The counts and the mean are over the shells above that have a principal value of 5 MHz or more in HSE06, and the mean is of the changes' sizes, in the principal value whose axis lies nearest to that of HSE06's largest.", "DD-PBE0": {"overlap_of_the_atoms'_spins": 0.98, "shells_with_the_same_sign_of_a": "8 of 8", "same_strongest_shell": true, "mean_change_in_the_largest_principal_value_percent": 7}, "r²SCAN": {"overlap_of_the_atoms'_spins": 0.99, "shells_with_the_same_sign_of_a": "8 of 8", "same_strongest_shell": true, "mean_change_in_the_largest_principal_value_percent": 6}, "PBEsol": {"overlap_of_the_atoms'_spins": 0.96, "shells_with_the_same_sign_of_a": "8 of 8", "same_strongest_shell": true, "mean_change_in_the_largest_principal_value_percent": 11}}, "host_crystal": {"space_group": "P3_221", "primitive_cell_Å": ["4.9192 0.0000 0.0000", "-2.4596 4.2602 0.0000", "0.0000 0.0000 5.4160"], "supercell_matrix": [[-2, 1, 0], [-2, -3, 0], [2, 1, 2]], "nearest_image_Å": 13}, "run_times": ["a rough start in PBEsol or PBEsol+U, an HSE06 relaxation, and the couplings in HSE06 and then in the three other methods, in VASP (145 atoms): 4,969 s on 16 vCPUs (AMD EPYC)."]}